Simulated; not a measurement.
{"formula": "TeSO4", "space_group": "Cc", "property": "orbital make-up of the electronic states", "method": {"name": "r²SCAN, with Löwdin's projections of the states", "program": "our DFT code", "known_error": "In our tests on 61 crystals, our DFT code and VASP agreed within 0.05 eV on a centre and 1 point on a share nine times in ten, but another choice of orbitals often changes a share by 10 to 60% of itself, and typically moves a centre by 0.1 eV, or by 0.3 for an early metal's d and 0.7 for a metal's p."}, "notes": ["Our DFT code projects the states on free atoms' orbitals, made orthogonal by Löwdin's method, and our own script averages over energy, so counts and shares are approximate.", "A shell's centre is the mean energy of the middle 80% of its filled states, over all its element's atoms, and its marks are the means around their 10% and 90% points. Its count includes its share of the bonds, so a formally empty shell has one too.", "What a shell has below the lowest energy that is counted, as in the 2s bands of N, O and F, is left out, so its count can be short.", "Energies are from the valence-band top, and states are counted down to −12 eV, or −17 for Te 5s. A shell may have gaps between its marks, so its centre is a mean and needn't be a level. Weight in a distant band can pull a mark far out, and the centre too.", "The shares of the highest filled and the lowest empty state are means over any states that are degenerate with them. Those within 0.3 eV can differ, since a flatter band nearby can outweigh that state.", "The rest of the states lies in shells that aren't named, such as most elements' outer s, or in no orbital, as between the atoms.", "These states are calculated without spin–orbit coupling, which would split Te 5p.", "The remaining notes are on the crystal's structure and ground state.", "The gap in r²SCAN is typically 20 to 30% too narrow, by our tests.", "With spin–orbit coupling a gap in r²SCAN is usually too narrow, so it needn't be nearer the real one than the gap without."], "values": {"filled_shells": {"Te 5s": {"electrons_per_atom": 1.5, "centre_eV": -9.07, "lower_mark_eV": -12.8, "upper_mark_eV": -1.7}, "Te 5p": {"electrons_per_atom": 1.8, "centre_eV": -5.33, "lower_mark_eV": -8.9, "upper_mark_eV": -1.7}, "S 3p": {"electrons_per_atom": 2.1, "centre_eV": -5.34, "lower_mark_eV": -8.2, "upper_mark_eV": -0.7}, "O 2p": {"electrons_per_atom": 4.8, "centre_eV": -3.68, "lower_mark_eV": -7.8, "upper_mark_eV": -1.3}}, "shares_within_0.3_eV_of_the_valence_band_top_percent": {"O 2p": 59, "S 3p": 17, "Te 5s": 6, "Te 5p": 5, "the rest": 14}, "shares_within_0.3_eV_of_the_conduction_band_bottom_percent": {"Te 5p": 54, "O 2p": 13, "S 3p": 13, "Te 5s": 1, "the rest": 19}, "shares_of_the_highest_filled_state_percent": {"O 2p": 59, "S 3p": 18, "Te 5s": 6, "Te 5p": 3, "the rest": 14}, "shares_of_the_lowest_empty_state_percent": {"Te 5p": 55, "S 3p": 12, "O 2p": 11, "Te 5s": 1, "the rest": 20}}, "structure": {"cell": {"a": 7.761, "b": 12.311, "c": 4.414, "beta": 120.8}, "sites": [["Te", "4a", 0, 0.1126, 0], ["S", "4a", 0.0228, 0.3736, 0.2621], ["O", "4a", -0.0015, 0.2534, 0.3208], ["O", "4a", 0.2083, 0.368, 0.1815], ["O", "4a", 0.3569, 0.0963, 0.401], ["O", "4a", 0.4788, 0.451, 0.8715]], "relaxed_in": "r²SCAN", "starting_structure": "a calculated one from the Alexandria database"}, "ground_state": {"method": "r²SCAN", "program": "our DFT code", "energy_above_hull_meV_per_atom": 90, "magnetic_order": "none"}, "run_times": {"this_property": ["Our DFT code, r²SCAN single point with density of states (12 atoms, 6×6×6 k-mesh, 14×14×14 k-mesh for the density of states): 66 s on 16 vCPUs (AMD EPYC)."]}}